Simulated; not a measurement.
{"formula": "HfTa3B4", "space_group": "Pmm2", "property": "optical response and colour of a metal", "method": {"name": "r²SCAN", "program": "dft", "known_error": "In our tests on 21 metals, its reflectance near 633 nm missed the measured one by 4 percentage points in the median, but by 19 to 28 in copper, TiN and AuAl₂, and in an earlier test by 38 in VN."}, "notes": ["The spectrum is that of independent particles, without local fields or spin–orbit coupling. The free electrons' damping isn't calculated, but taken as 0.1 eV. The transitions between bands are smeared by 0.1 eV, and their lifetimes, which would smooth peaks and dips, are left out.", "A reflectance is a flat surface's at normal incidence, and the colour is that of its mirror reflection in daylight. They and ε are means over polarisations. The film is free-standing and has that mean ε, and the sunlight is AM1.5G. The sphere is far smaller than the wavelength, and a value for a range is a mean over photon energy.", "The lowest plasmon is taken as the first energy at which ε₁ rises through zero with an ε₂ under 2, or under 5 if that zero is sharp. The strongest peak of energy loss can lie far higher. Over 8 eV ε₁ often grazes zero, so the plasmon can be many eV wide, and another zero could have counted. Its energy hasn't been tested against measurement."], "values": {"unscreened_plasma_energy_of_free_electrons_eV": 4.05, "least_unscreened_plasma_energy_over_polarisations_eV": 3.18, "polarisation_of_plasmon_and_onset": "along a", "lowest_plasmon_eV": 22.45, "interband_onset_eV": null, "reflectance_percent": {"450 nm": 44, "550 nm": 48, "633 nm": 54, "650 nm": 55}, "permittivity_at_633_nm": {"ε1": 1.2, "ε2": 21}, "interband_ε2": {"0.5 eV": 30, "0.75 eV": 25, "1 eV": 28, "1.25 eV": 29, "1.5 eV": 27, "2 eV": 20, "3 eV": 14, "5 eV": 12}, "colour_CIELAB": {"L*": 75, "a*": 3, "b*": 5, "C*": 6}, "sunlight_absorbed_by_an_opaque_piece_percent": 46, "daylight_through_a_10_nm_film_percent": 26, "width_of_hyperbolic_range_eV": 0.0, "absorption_of_a_small_sphere_in_water_um2_per_um3": {"400 to 700 nm": 14, "700 to 1350 nm": 4.7}, "mean_interband_ε2_from_800_to_2500_nm": 27}, "structure": {"cell": {"a": 3.165, "b": 3.311, "c": 8.851}, "sites": [["Hf", "1a", 0, 0, 0], ["Ta", "1b", 0, 0.5, 0.4992], ["Ta", "1c", 0.5, 0, 0.7049], ["Ta", "1d", 0.5, 0.5, 0.2141], ["B", "1a", 0, 0, 0.2977], ["B", "1b", 0, 0.5, 0.7894], ["B", "1c", 0.5, 0, 0.4148], ["B", "1d", 0.5, 0.5, 0.9018]], "relaxed_in": "r²SCAN", "starting_structure": "a guess, made by putting other elements into another crystal's structure, and relaxing or resizing it with learned potentials"}, "ground_state": {"method": "r²SCAN", "program": "dft", "energy_above_hull_meV_per_atom": 1, "magnetic_order": "none"}, "notes_on_the_results": {"notes": ["The free electrons' plasma energy is 4.05 eV (5.0 along a, 3.7 along b and 3.2 along c). The plasmon is given for light polarised along a, where the crystal conducts best. That polarisation's ε₁ first rises through zero at 2.26 eV, but with an ε₂ of 12 that is too damped to count as a plasmon. The lowest zero that is sharp, or has little loss, is the plasmon at 22.45 eV.", "For light polarised along a, the ε₂ of the transitions between bands is already over 1 at 0.3 eV, the lowest energy that is looked at, so no onset is given. A clear window, in which it stays under 1 just above the plasmon, is looked for only where the plasmon lies under 5 eV.", "At 633 nm, by axis, ε is −4.0 + 17i along a, 4.0 + 21i along b and 3.7 + 24i along c. Depending on the polarisation, it reflects 56% along a, 51% along b and 54% along c, a contrast of 5 points.", "The absorption of a small sphere of it in water has no strong, clear peak between 0.5 and 5 eV, but rises to 35 μm² per μm³ by 5 eV. The sphere's plasmon needs ε₁ near −3.5 and a small ε₂.", "From 5.52 eV to 8 eV, the highest that is looked at, ε₁ is negative for one polarisation and positive for another, and that is the widest of several such stretches. But to count as hyperbolic it has to be larger in size than ε₂ in both, and no such range is 0.05 eV wide. Within that stretch it comes nearest at 6.80 eV, where ε is 0.83 + 8.9i along a, −0.83 + 8.7i along b and −0.22 + 9.3i along c."]}, "run_times": {"this_property": ["r²SCAN single point with independent-particle optics (8 atoms, 660 k-points, 330-point k-mesh for the optics, 91 bands, k·p interpolation between the k-points): 70 s on 4 vCPUs (AMD EPYC)."]}}